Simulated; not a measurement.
{"formula": "Hf2Cr2Si2C", "space_group": "C2/m", "property": "orbital make-up of the electronic states", "method": {"name": "r²SCAN, with Löwdin's projections of the states", "program": "our DFT code", "known_error": "In our tests on 61 crystals, our DFT code and VASP agreed within 0.05 eV on a centre and 1 point on a share nine times in ten, but another choice of orbitals often changes a share by 10 to 60% of itself, and typically moves a centre by 0.1 eV, or by 0.3 for an early metal's d and 0.7 for a metal's p."}, "notes": ["Our DFT code projects the states on free atoms' orbitals, made orthogonal by Löwdin's method, and our own script averages over energy, so counts and shares are approximate.", "A shell's centre is the mean energy of the middle 80% of its filled states, over all its element's atoms, and its marks are the means around their 10% and 90% points. Its count includes its share of the bonds, so a formally empty shell has one too.", "Energies are from the Fermi level, and states are counted down to −17 eV. A shell may have gaps between its marks, so its centre is a mean and needn't be a level. Weight in a distant band can pull a mark far out, and the centre too.", "Densities of states are of both spins, and are converged to about 5%, except beside narrow peaks and in dips. Those at the Fermi level are averaged over about 0.1 eV, so beside a steep edge they take in its tail.", "The rest of the states lies in shells that aren't named, such as most elements' outer s, or in no orbital, as between the atoms. Most metals' empty p shells aren't projected on, so their neighbours' counts and shares take in part of that weight.", "These states are calculated without spin–orbit coupling, which would split Hf 5d.", "The remaining notes are on the crystal's structure and ground state.", "r²SCAN puts the magnetic metals Cr, Fe and Co too low in energy beside many of their compounds, so one that has been made can seem unstable, most of all where that element is among its competing phases.", "r²SCAN can give a metal moments that are too large, or that the real one lacks, and can choose the wrong order."], "structure": {"cell": {"a": 10.219, "b": 3.577, "c": 6.506, "beta": 124.43}, "sites": [["Hf", "4i", 0.4315, 0, 0.7098], ["Cr", "4i", 0.2091, 0, 0.0881], ["Si", "4i", 0.1382, 0, 0.6622], ["C", "2a", 0, 0, 0]], "relaxed_in": "r²SCAN", "starting_structure": "a calculated one from the Alexandria database"}, "values": {"filled_shells": {"Hf 5d": {"electrons_per_atom": 3.1, "centre_eV": -3.19, "lower_mark_eV": null, "upper_mark_eV": -0.6}, "Cr 3d": {"electrons_per_atom": 5.2, "centre_eV": -2.49, "lower_mark_eV": -5.3, "upper_mark_eV": -0.6}, "Si 3p": {"electrons_per_atom": 3.0, "centre_eV": -4.0, "lower_mark_eV": -7.1, "upper_mark_eV": -1.9}, "C 2p": {"electrons_per_atom": 3.3, "centre_eV": -4.27, "lower_mark_eV": -5.9, "upper_mark_eV": -2.4}}, "states_at_the_fermi_level_per_eV_per_atom": 0.59, "mean_states_per_eV_per_atom_in_ranges_from_the_fermi_level": {"−1.5 to 0 eV": 0.48, "−0.3 to 0 eV": 0.52, "0 to 0.3 eV": 0.63, "0 to 1.5 eV": 0.67}, "shares_at_the_fermi_level_percent": {"Cr 3d": 54, "Hf 5d": 31, "Si 3p": 7, "C 2p": 2, "the rest": 6}, "states_at_the_fermi_level_per_eV_per_atom_of_its_element": {"Hf 5d": 0.64, "Cr 3d": 1.12, "Si 3p": 0.14, "C 2p": 0.09}}, "ground_state": {"method": "r²SCAN", "program": "our DFT code", "energy_above_hull_meV_per_atom": 125, "magnetic_order": "antiferromagnetic"}, "notes_on_the_results": {"notes": ["Part of Hf 5d lies far down, among the s bands, which pull its lower mark down to −8.3 eV, so that isn't given as a value.", "Within 1.5 eV of the Fermi level the density of states, per eV and atom and averaged over about 0.1 eV, is highest (1.07) at +1.40 eV. Within 1.5 eV of the Fermi level it is lowest (0.27) at −0.45 eV."]}, "run_times": {"this_property": ["Our DFT code, r²SCAN single point with density of states (7 atoms, 11×11×11 k-mesh, 21×21×21 k-mesh for the density of states, spin-polarised): 7.1 min on 16 vCPUs (Intel Xeon)."]}}